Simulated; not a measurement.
{"formula": "YB2", "space_group": "P6/mmm", "property": "relaxed structure and ground state", "method": {"name": "PBEsol", "program": "dft", "in_general": "The crystal is relaxed with density functional theory in a plane-wave PAW code, using PBEsol, a GGA functional, with spin. DFT starts from a learned potential's guess (PET-MAD or PET-OMat) where that lies near the starting structure, and from the starting structure too where the guess goes far. A few collinear magnetic orders are tried wherever a moment survives, and the relaxation keeps the starting symmetry unless such an order lowers it. All this is at 0 K, for perfectly ordered crystals, without zero-point energy, spin–orbit coupling, a Hubbard U or long-range dispersion forces."}, "structure": {"cell": {"a": 3.272, "c": 3.827}, "sites": [["Y", "1a", 0, 0, 0], ["B", "2d", "1/3", "2/3", 0.5]], "relaxed_in": "PBEsol", "starting_structure": "a measured one from the Crystallography Open Database", "before_relaxation": {"space_group": "P6/mmm", "cell": {"a": 3.304, "c": 3.846}, "sites": [["Y", "1a", 0, 0, 0], ["B", "2d", "1/3", "2/3", 0.5]]}}, "values": {"volume_Å3_per_atom": 11.83, "density_g_per_cm3": 5.17, "formation_energy_eV_per_atom": -0.629, "band_gap_eV": 0.0, "magnetic_order": "none"}, "measured": ["Measured at an unlisted temperature: a = 3.304 Å and c = 3.846 Å (High Temperatures-High Pressures 22, 453, 1990; COD 1510853). The relaxed volume is 2.4% smaller."], "notes_on_the_results": {"notes": ["Relaxed YB₂: space group P6/mmm, 3 atoms in the primitive cell, 11.83 Å³ per atom, 5.17 g/cm³", "Neighbours: Y has 12 B at 2.69 Å and 6 Y at 3.27 Å. B has 3 B at 1.89 Å and 6 Y at 2.69 Å.", "Formation energy: −0.629 eV per atom, from hcp Y (space group P6_3/mmc) and α-rhombohedral B (space group R-3m).", "Magnetism: no moments. No lower state came from starting with parallel spins.", "Band gap (PBEsol): none, so it is a metal. The density of states at the Fermi level, averaged over about 0.1 eV, is 0.33 per eV per atom."]}, "run_times": {"this_calculation": ["PBEsol single point, 4 runs (3 atoms): from 2 s (1,089 k-points, light settings) to 4 s (1,089 k-points, spin-polarised, light settings) on 4 vCPUs, summing to 12 s.", "PBEsol relaxation, 2 runs (3 atoms): 4 s (1,210 k-points, 6 steps) and 7 s (6,800 k-points, 5 steps) on 4 vCPUs (AMD EPYC).", "PBEsol single point with band energies (3 atoms, 1,440 k-points, bands at 414 k-points): 5 s on 4 vCPUs (Intel Xeon).", "Together these used 1.9 vCPU-minutes."]}}